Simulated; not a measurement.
{"formula": "NbV4Sn", "space_group": "F-43m", "property": "optical response and colour of a metal", "method": {"name": "r²SCAN", "program": "dft", "known_error": "In our tests on 21 metals, its reflectance near 633 nm missed the measured one by 4 percentage points in the median, but by 19 to 28 in copper, TiN and AuAl₂, and in an earlier test by 38 in VN."}, "notes": ["The spectrum is that of independent particles, without local fields or spin–orbit coupling. The free electrons' damping isn't calculated, but taken as 0.1 eV. The transitions between bands are smeared by 0.1 eV, and their lifetimes, which would smooth peaks and dips, are left out.", "A reflectance is a flat surface's at normal incidence, and the colour is that of its mirror reflection in daylight. They and ε are means over polarisations. The film is free-standing and has that mean ε, and the sunlight is AM1.5G. The sphere is far smaller than the wavelength, and a value for a range is a mean over photon energy.", "These are the figures of the magnetic order that is given, and can change much with that order. The plasma energy and colour can be far off if the moments are false.", "The lowest plasmon is taken as the first energy at which ε₁ rises through zero with an ε₂ under 2, or under 5 if that zero is sharp. The strongest peak of energy loss can lie far higher. Over 8 eV ε₁ often grazes zero, so the plasmon can be many eV wide, and another zero could have counted. Its energy hasn't been tested against measurement."], "caution": "The crystal's structure or ground state is in some doubt; see the notes after the results.", "structure": {"cell": {"a": 7.156}, "sites": [["Nb", "4a", 0, 0, 0], ["V", "16e", 0.6274, 0.6274, 0.6274], ["Sn", "4c", 0.25, 0.25, 0.25]], "relaxed_in": "r²SCAN", "starting_structure": "a calculated one from the Alexandria database"}, "values": {"unscreened_plasma_energy_of_free_electrons_eV": 3.41, "lowest_plasmon_eV": 18.61, "interband_onset_eV": null, "reflectance_percent": {"450 nm": 55, "550 nm": 61, "633 nm": 60, "650 nm": 62}, "permittivity_at_633_nm": {"ε1": -3.8, "ε2": 25}, "interband_ε2": {"0.5 eV": 124, "0.75 eV": 62, "1 eV": 40, "1.25 eV": 42, "1.5 eV": 37, "2 eV": 24, "3 eV": 18, "5 eV": 11}, "plasmonic_quality_−ε1/ε2_at_633_nm": 0.15, "colour_CIELAB": {"L*": 81, "a*": -3, "b*": 4, "C*": 5}, "sunlight_absorbed_by_an_opaque_piece_percent": 37, "daylight_through_a_10_nm_film_percent": 17, "absorption_of_a_small_sphere_in_water_um2_per_um3": {"400 to 700 nm": 12, "700 to 1350 nm": 3.8}, "mean_interband_ε2_from_800_to_2500_nm": 55}, "ground_state": {"method": "r²SCAN", "program": "dft", "energy_above_hull_meV_per_atom": 103, "magnetic_order": "ferromagnetic", "kind_of_order_is_decided_in_this_method": false}, "notes_on_the_results": {"notes": ["The mean ε₁ first rises through zero at 1.12 eV, but with an ε₂ of 39 that is too damped to count as a plasmon. The lowest zero that is sharp, or has little loss, is the plasmon at 18.61 eV.", "Up to 8 eV, the mean ε₂ of the transitions between bands has a local peak of 7.0 at 7.5 eV. It is already over 1 at 0.3 eV, the lowest energy that is looked at, so no onset is given. A clear window, in which it stays under 1 just above the plasmon, is looked for only where the plasmon lies under 5 eV.", "The absorption of a small sphere of it in water has no strong, clear peak between 0.5 and 5 eV, but rises to 48 μm² per μm³ by 5 eV. The sphere's plasmon needs ε₁ near −3.5 and a small ε₂.", "The remaining notes are on the crystal's structure and ground state.", "The magnetic order is undecided, since the lowest states are too close to rank with confidence. DFT often gives a metal weak moments that the real one lacks, so this one's may not be real."]}, "run_times": {"this_property": ["r²SCAN single point with independent-particle optics (6 atoms, 1,024 k-points, 95 bands, k·p interpolation between the k-points, spin-polarised): 66 s on 4 vCPUs (AMD EPYC)."]}}